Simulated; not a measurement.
{"formula": "Li3CuF6", "space_group": "Pna2_1", "property": "magnetic ground state among collinear orders", "method": {"name": "r²SCAN", "program": "dft", "known_error": "On insulators without a U in our tests, it told rightly whether a magnet has a net moment or is an antiferromagnet in 124 of 135, missed measured ordered moments by 0.4 μB on average, and gave an order to 9 of 22 that really have none. Its competing phases and elements may have used any of our builds. Put on one zero, their energies agreed within 0.13 meV per atom in nine of ten, but about one magnetic run in fifty ended in another state."}, "notes": ["The moments are spins alone, and a site's is that within a sphere whose radius is about 0.4 of its atom's shortest bond.", "A label such as F1 counts that element's sites, in the structure's order."], "caution": "Some of these results are doubtful; see the notes after them.", "structure": {"cell": {"a": 9.519, "b": 8.286, "c": 4.928}, "sites": [["Li", "4a", 0.1036, 0.0515, 0], ["Li", "4a", 0.1245, 0.6377, 0.4885], ["Li", "4a", 0.149, 0.4466, 0.9926], ["Cu", "4a", 0.1288, 0.2599, 0.4945], ["F", "4a", 0.0128, 0.4174, 0.6691], ["F", "4a", 0.0241, 0.0935, 0.6512], ["F", "4a", 0.0228, 0.2554, 0.1711], ["F", "4a", 0.2289, 0.4381, 0.3478], ["F", "4a", 0.2399, 0.2653, 0.8102], ["F", "4a", 0.2469, 0.1103, 0.3137]], "relaxed_in": "r²SCAN", "starting_structure": "a calculated one from the Materials Project"}, "values": {"magnetic_order": "ferromagnetic", "kind_of_order_is_decided_in_this_method": true, "net_moment_μB_per_formula_unit": 2.0, "magnetisation_T": 0.24, "site_moments_μB": {"Cu": 1.22, "F1": 0.13, "F2": 0.14, "F3": 0.12, "F4": 0.12, "F5": 0.13, "F6": 0.13}, "list_of_orders": [{"order": "parallel spins", "energy_meV_per_magnetic_atom": 0}, {"order": "spins opposed in half of the Cu–Cu pairs at 4.76 Å and none at 5.28 Å", "energy_meV_per_magnetic_atom": 1.0}, {"order": "spins opposed in all of the Cu–Cu pairs at 4.76 Å and all at 5.28 Å", "energy_meV_per_magnetic_atom": 1.1}, {"order": "spins opposed in all of the Cu–Cu pairs at 4.76 Å and half at 5.28 Å", "energy_meV_per_magnetic_atom": 1.1}]}, "ground_state": {"method": "r²SCAN", "program": "dft", "energy_above_hull_meV_per_atom": 0}, "notes_on_the_results": {"notes": ["By their coarse meshes of k-points, the list's energies can be several meV off.", "This is the lowest state found from 14 collinear starts. The list's distances and energies, per Cu, are from rougher runs with fewer k-points, on the structure relaxed from parallel spins. With the full k-points, and relaxed only where that promised a gain, the best other state of short period (spins opposed in all of the pairs at 4.76 Å and half at 5.28 Å) lies 1.1 meV per Cu higher. An order that turns over less often, as with two layers up and two down, or unevenly, as with one spin in four, lies closer to parallel spins, at +1.0 meV per Cu with the full k-points, but isn't counted as the best other state. The list leaves out further states, from +1.3 up.", "Without a U, the gap in r²SCAN of a compound with moments on an open d shell can be several times too narrow."]}}